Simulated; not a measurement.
{"formula": "Na2LiAlAs2", "space_group": "Cmce", "property": "refractive index and optical absorption", "method": {"name": "r²SCAN by independent particles, moved to HSE06's gap, without excitons, local fields, phonons or spin–orbit coupling", "program": "dft", "known_error": "In our tests on 54 crystals with direct gaps over 1.2 eV, it missed the refractive index measured below the gap by 3% on average, while Abbe numbers were about a quarter too high, and absorption near the edge was often only half the measured."}, "notes": ["The onsets share the error of HSE06's gap. In our tests on 150 semiconductors to which it gave 1 to 4 eV, HSE06 missed the measured gap by 0.3 eV on average, and was up to about 1 eV too narrow in ionic ones.", "The remaining notes are on the crystal's structure and ground state.", "The gap in r²SCAN is typically 20 to 30% too narrow, by our tests."], "caution": "Some of these results are doubtful; see the notes after them.", "values": {"refractive_index_at_long_wavelengths": 2.7, "electronic_permittivity": 7.29, "refractive_index_at_589_nm": 3.09, "refractive_index_at_589_nm_by_polarisation": {"along a": 3.19, "along b": 2.95, "along c": 3.13}, "birefringence_at_long_wavelengths": 0.104, "birefringence_at_589_nm": 0.238, "abbe_number": null, "onset_of_direct_absorption_at_1_per_μm_eV": 2.15, "onset_above_band_gap_eV": 0.04, "onset_of_direct_absorption_at_10_per_μm_eV": 3.01, "direct_absorption_at_589_nm_per_μm": 0, "efficiency_of_an_ideal_solar_cell_0.5_μm_thick_by_direct_absorption_percent": 18.1}, "structure": {"cell": {"a": 11.881, "b": 13.94, "c": 5.93}, "sites": [["Na", "8e", 0.25, 0.1796, 0.25], ["Na", "8f", 0, 0.1769, 0.7162], ["Li", "8d", 0.3806, 0, 0], ["Al", "8d", 0.1293, 0, 0], ["As", "8e", 0.25, 0.3957, 0.25], ["As", "8f", 0, 0.1066, 0.2164]], "relaxed_in": "r²SCAN", "starting_structure": "a guess, made by putting other elements into another crystal's structure, and relaxing or resizing it with learned potentials"}, "ground_state": {"method": "r²SCAN", "program": "dft", "energy_above_hull_meV_per_atom": 0, "magnetic_order": "none"}, "notes_on_the_results": {"notes": ["Every transition is moved up by 0.15 eV, which makes the least direct gap 2.11 eV, as in HSE06. That is also its band gap.", "The transition across r²SCAN's least direct gap, at Γ, is allowed: its Kane energy 2|p|²/m is 5.47 eV, as a mean over polarisations (8.6 along a, 0.00 along b and 7.8 along c). That is summed over the 2 transitions within about 0.03 eV of the lowest.", "Some polarisation reaches 1 per μm at 2.12 eV, and at 2.54 eV all of them do, a spread of 0.42 eV. By axis, it is first reached at 2.15 eV along a, 2.54 eV along b and 2.12 eV along c.", "Up to 9 eV, the mean ε₂, smoothed by 0.1 eV, has a peak of 16 at 4.3 eV.", "The mean index rises by 0.3426 from 656 to 486 nm, for an Abbe number of 6.1, which doesn't count, since the crystal absorbs at or near those wavelengths.", "Sunlight (AM1.5G) offers 12.3 mA/cm² above the band gap of 2.11 eV, of which a film 500 nm thick on a mirror, with no reflection at its front, absorbs 10.9. With only the radiative loss of a perfect absorber with that gap, a film's efficiency would be 18.1%.", "Spin–orbit coupling, which is left out, narrows the band gap by 0.07 eV, and may move the onsets by as much. The absorption at 589 nm could then be much stronger.", "The remaining notes are on the crystal's structure and ground state.", "Learned potentials relaxed some other structures of this formula and put them higher, and DFT didn't calculate them, so one may still be lower."]}, "run_times": {"this_property": ["HSE06 single point with band energies (24 atoms, 24 k-points, bands at 3 k-points): 46 s on 16 vCPUs (Intel Xeon).", "r²SCAN single point with independent-particle optics (24 atoms, 32 k-points, 16-point k-mesh for the optics, 202 bands, k·p interpolation between the k-points): 2.0 min on 4 vCPUs (Intel Xeon).", "r²SCAN single point with independent-particle optics (24 atoms, 32 k-points, 1 k-point for the optics, 39 empty bands): 45 s on 4 vCPUs (Intel Xeon).", "Together these used 23 vCPU-minutes."]}}